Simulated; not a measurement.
{"formula": "Sc8Cu2Ga", "space_group": "C2/m", "property": "orbital make-up of the electronic states", "method": {"name": "r²SCAN, with Löwdin's projections of the states", "program": "our DFT code", "known_error": "In our tests on 61 crystals, our DFT code and VASP agreed within 0.05 eV on a centre and 1 point on a share nine times in ten, but another choice of orbitals often changes a share by 10 to 60% of itself, and typically moves a centre by 0.1 eV, or by 0.3 for an early metal's d and 0.7 for a metal's p."}, "notes": ["Our DFT code projects the states on free atoms' orbitals, made orthogonal by Löwdin's method, and our own script averages over energy, so counts and shares are approximate.", "A shell's centre is the mean energy of the middle 80% of its filled states, over all its element's atoms, and its marks are the means around their 10% and 90% points. Its count includes its share of the bonds, so a formally empty shell has one too.", "Energies are from the Fermi level, and states are counted down to −12 eV, or −17 for Sc 3d, Ga 4s and Ga 4p. A shell may have gaps between its marks, so its centre is a mean and needn't be a level. Weight in a distant band can pull a mark far out, and the centre too.", "Densities of states are of both spins, and are converged to about 5%, except beside narrow peaks and in dips. Those at the Fermi level are averaged over about 0.1 eV, so beside a steep edge they take in its tail.", "The rest of the states lies in shells that aren't named, such as most elements' outer s, or in no orbital, as between the atoms. Most metals' empty p shells aren't projected on, so their neighbours' counts and shares take in part of that weight.", "The d shell of Sc is wide enough to take in part of the neighbours' states, so its weight in the filled states and at the Fermi level can be too high."], "caution": "The crystal's structure or ground state is in some doubt; see the notes after the results.", "values": {"filled_shells": {"Sc 3d": {"electrons_per_atom": 1.9, "centre_eV": -1.15, "lower_mark_eV": -3.2, "upper_mark_eV": -0.2}, "Cu 3d": {"electrons_per_atom": 9.7, "centre_eV": -3.33, "lower_mark_eV": -3.8, "upper_mark_eV": -2.6}, "Ga 4s": {"electrons_per_atom": 1.3, "centre_eV": -6.51, "lower_mark_eV": -7.8, "upper_mark_eV": -3.4}, "Ga 4p": {"electrons_per_atom": 2.7, "centre_eV": -2.23, "lower_mark_eV": -4.4, "upper_mark_eV": -0.7}}, "states_at_the_fermi_level_per_eV_per_atom": 0.78, "mean_states_per_eV_per_atom_in_ranges_from_the_fermi_level": {"−1.5 to 0 eV": 0.87, "−0.3 to 0 eV": 0.81, "0 to 0.3 eV": 0.95, "0 to 1.5 eV": 1.24}, "shares_at_the_fermi_level_percent": {"Sc 3d": 80, "Ga 4p": 3, "Cu 3d": 2, "the rest": 15}, "states_at_the_fermi_level_per_eV_per_atom_of_its_element": {"Sc 3d": 0.85, "Cu 3d": 0.089, "Ga 4s": 0.015, "Ga 4p": 0.27}}, "structure": {"cell": {"a": 17.565, "b": 3.298, "c": 8.181, "beta": 103.24}, "sites": [["Sc", "4i", 0.1191, 0, 0.477], ["Sc", "4i", 0.1942, 0, 0.8544], ["Sc", "4i", 0.3699, 0, 0.853], ["Sc", "4i", 0.466, 0, 0.265], ["Cu", "4i", 0.2548, 0, 0.3746], ["Ga", "2a", 0, 0, 0]], "relaxed_in": "r²SCAN", "starting_structure": "a calculated one from the Alexandria database"}, "ground_state": {"method": "r²SCAN", "program": "our DFT code", "energy_above_hull_meV_per_atom": 97, "magnetic_order": "antiferromagnetic", "kind_of_order_is_decided_in_this_method": false}, "notes_on_the_results": {"notes": ["Within 1.5 eV of the Fermi level the density of states, per eV and atom and averaged over about 0.1 eV, is highest (1.62) at +1.45 eV. Within 1.5 eV of the Fermi level it is lowest (0.62) at the lower end of that range.", "The remaining notes are on the crystal's structure and ground state.", "The magnetic order is undecided, since the lowest states are too close to rank with confidence. DFT often gives a metal weak moments that the real one lacks, so this one's may not be real."]}, "run_times": {"this_property": ["Our DFT code, r²SCAN single point with density of states, 2 runs (22 atoms, 11×11×11 k-mesh, 20×20×20 k-mesh for the density of states, spin-polarised): 39 to 42 min each on 32 vCPUs (AMD EPYC)."]}}